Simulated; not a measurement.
{"reaction": "ScCl3(NH3) → ScCl3 + NH3", "what": "Loss of NH3 from amminetrichloroscandium as a neutral molecule, in the gas", "ligands": {"NH3": "ammine"}, "about": "Each species is calculated as one uncharged molecule in vacuum, in its lowest form found, whatever its form in a real solid, liquid or vapour. Molecules are chosen to fill series, and some have never been made.", "series": ["Loss of NH3 from MCl3(NH3) as a neutral molecule, in the gas", "Loss of L from ScCl3L as a neutral molecule, in the gas"], "method": {"program": "The DFT code, in Gaussian basis sets, with all electrons and scalar relativity (X2C).", "structures": "Shapes, conformers and spins were searched with the learned potential OrbMol-v2. The lowest few of each spin were then relaxed in PBE0-D3(BJ), which also gave the harmonic vibrations. That used x2c-TZVPPall on C and H, and the energies' basis on other atoms.", "energies": "Single points on those structures, each with a search for lower electronic states, in x2c-TZVPPall (quadruple zeta from K on) with added diffuse functions, and with no counterpoise correction. Open shells are unrestricted, and so is a singlet where that lowers it. Each species has the spin that is lowest in ωB97M-V, which is the main method. ωB97M(2) is a double hybrid.", "CCSD(T)": "On restricted Hartree–Fock orbitals, in x2c-TZVPPall, plus MP2's change on going to x2c-QZVPPall with added diffuse functions. Hf to Hg instead have cc-pwCVTZ-PP and cc-pwCVQZ-PP, with core potentials. The valence is correlated, with any shells just under it, and the rest is frozen. It isn't extrapolated to a complete basis.", "thermal_terms": "An ideal gas at 1 bar, of rigid rotors with PBE0-D3(BJ)'s unscaled harmonic vibrations. The entropy of modes under about 100 cm⁻¹ is damped by Grimme's formula. Only one conformer counts, so entropies and free energies of floppy molecules are rough. All the methods share these terms, and the spin–orbit shift.", "charges_and_bond_orders": "Intrinsic charges and spin populations come from the DFT code's own form of intrinsic atomic orbitals, and bond orders are Wiberg–Mayer indices in similar orbitals.", "spin_orbit_coupling": "Only degenerate radicals' first-order lowering is counted, from their PBE0 orbitals, or for a free atom from the DFT code's built-in PBE atom."}, "check_against_measurements": "This reaction counts as unchecked, as the check had too few cases like it. On 25 measured binding enthalpies of neutral ligands (mostly CO on transition metals, and amines and ethers on group 13), ωB97M-V is off by a mean of 13 kJ/mol (12%), and misses the marks that were set beforehand.", "check_of_the_search": "Of 139 random reactions that were searched again, with 2.5 times the effort and other random starts, 0 of 263 species and 2 of 32 saddles came out over 4 kJ/mol lower. The largest fall in a barrier was 41 kJ/mol (13%). The reaction enthalpies moved by a mean of 0.1 kJ/mol (0.04%). That leaves out 1 whose repeat hadn't ended.", "products_less_reactants": {"enthalpy_at_298_K_kJ_per_mol": {"ωB97M-V": 152.0, "PBE0-D3(BJ)": 151.8, "r²SCAN-D4": 151.3, "ωB97M(2)": 155.8, "CCSD(T)": 160.3}, "agreement": "The 5 values agree on its sign. They span 9 kJ/mol, or 6% of ωB97M-V's.", "its_parts_kJ_per_mol": {"ωB97M-V electronic energy": 160.6, "spin–orbit shift": 0.0, "PBE0-D3(BJ) zero-point energy": -10.5, "heating to 298 K": 1.9}, "PBE0-D3(BJ)_entropy_at_298_K_J_per_mol_K": 130, "ωB97M-V_Gibbs_energy_at_1_bar_kJ_per_mol": {"298 K": 113, "500 K": 85, "700 K": 58}, "D3(BJ)_dispersion's_part_of_PBE0's_value_kJ_per_mol": 8.9}, "the_broken_bond_in_PBE0-D3(BJ)": {"ligand": "NH3", "distances_Å": {"Sc–N": 2.253}, "bond_order": 0.41, "relaxed_force_constant_N_per_m": 110, "ligand's_intrinsic_charge_e": 0.2, "ligand's_Bader_charge_e": 0.1, "electronic_energy_to_part_the_unrelaxed_fragments_kJ_per_mol": 165, "their_relaxation_afterwards_kJ_per_mol": {"the rest": -5, "the ligand": 0}}, "ceilings_on_the_rate": {"method": "A rough ceiling, as no path was searched: the equilibrium constant, times the rate at which the two products would rejoin if every collision of hard spheres 5 Å across did so, and at most kT/h. A barrier to rejoining, a change of spin or the need to line up makes the real rate lower, perhaps by powers of ten. It's the forward rate alone, in the high-pressure limit, so a small molecule at a reactor's pressure can be far slower, and a surface far faster. The rates aren't checked against measurements, and an error of 10 kJ/mol changes one 8-fold at 300 °C. The methods share their entropies, whose error can be tenfold too, and isn't in the spread.", "200 °C": {"log10_of_the_rate_per_s": {"ωB97M-V": 0.2, "PBE0-D3(BJ)": 0.2, "r²SCAN-D4": 0.2, "ωB97M(2)": -0.3, "CCSD(T)": -0.8}, "spread_across_methods_in_powers_of_ten": 1.0, "in_ωB97M-V": {"set_by": "the products' parting", "ΔH_kJ_per_mol": 150, "log10_of_the_prefactor_of_exp(−ΔH/RT)_per_s": 16.7}}, "300 °C": {"log10_of_the_rate_per_s": {"ωB97M-V": 3.1, "PBE0-D3(BJ)": 3.1, "r²SCAN-D4": 3.1, "ωB97M(2)": 2.7, "CCSD(T)": 2.3}, "spread_across_methods_in_powers_of_ten": 0.8, "in_ωB97M-V": {"set_by": "the products' parting", "ΔH_kJ_per_mol": 149, "log10_of_the_prefactor_of_exp(−ΔH/RT)_per_s": 16.7}}, "400 °C": {"log10_of_the_rate_per_s": {"ωB97M-V": 5.1, "PBE0-D3(BJ)": 5.1, "r²SCAN-D4": 5.2, "ωB97M(2)": 4.8, "CCSD(T)": 4.5}, "spread_across_methods_in_powers_of_ten": 0.7, "in_ωB97M-V": {"set_by": "the products' parting", "ΔH_kJ_per_mol": 148, "log10_of_the_prefactor_of_exp(−ΔH/RT)_per_s": 16.6}}}, "species": [{"species": "ScCl3(NH3)", "name": "amminetrichloroscandium", "formula": "H3Cl3NSc", "spin": "singlet", "starts_relaxed": {"by the learned potential": 32, "by DFT, until clearly higher": 4}, "in_PBE0-D3(BJ)": {"bonds_to_the_centre": [{"ligand": "Cl", "count": 3, "distances_Å": {"Sc–Cl": 2.299}, "bond_order": 0.87, "relaxed_force_constant_N_per_m": 193, "ligand's_intrinsic_charge_e": -0.48}, {"ligand": "NH3", "count": 1, "distances_Å": {"Sc–N": 2.253}, "bond_order": 0.41, "relaxed_force_constant_N_per_m": 110, "ligand's_intrinsic_charge_e": 0.2}], "angles_degrees": {"Cl–Sc–Cl": [118], "Cl–Sc–N": [98]}, "centre's_charge_e": {"intrinsic": 1.25, "Bader": 2.0}, "dipole_moment_D": 5.55, "highest_filled_level_eV": -8.64, "orbital_gap_eV": 7.05, "zero_point_energy_kJ_per_mol": 110.4, "entropy_at_298_K_J_per_mol_K": 392, "strongest_harmonic_infrared_bands_[cm⁻¹,km/mol]": [[434, 223], [571, 175], [1215, 215], [1650, 41], [3607, 87]], "atoms_Å": "Sc 0.000 0.000 0.000; Cl 1.819 -0.987 -1.002; Cl 0.347 1.893 1.257; Cl -1.817 -1.318 0.498; N -0.847 1.004 -1.831; H -1.792 0.685 -2.016; H -0.283 0.801 -2.650; H -0.875 2.011 -1.714"}}, {"species": "ScCl3", "name": "scandium trichloride", "formula": "Cl3Sc", "spin": "singlet", "starts_relaxed": {"by the learned potential": 16, "by DFT, until clearly higher": 3}, "in_PBE0-D3(BJ)": {"bonds_to_the_centre": [{"ligand": "Cl", "count": 3, "distances_Å": {"Sc–Cl": 2.269}, "bond_order": 0.94, "relaxed_force_constant_N_per_m": 221, "ligand's_intrinsic_charge_e": -0.44}], "angles_degrees": {"Cl–Sc–Cl": [120]}, "centre's_charge_e": {"intrinsic": 1.32, "Bader": 2.01}, "dipole_moment_D": 0.01, "highest_filled_level_eV": -9.26, "orbital_gap_eV": 6.06, "zero_point_energy_kJ_per_mol": 9.4, "entropy_at_298_K_J_per_mol_K": 330, "strongest_harmonic_infrared_bands_[cm⁻¹,km/mol]": [[481, 384]], "atoms_Å": "Sc 0.000 0.000 0.000; Cl -1.474 -0.930 -1.454; Cl -0.661 0.530 2.105; Cl 2.135 0.407 -0.653"}}, {"species": "NH3", "name": "ammonia", "formula": "H3N", "smiles": "N", "spin": "singlet"}], "run_times": ["search over shapes, conformers and spins, with the learned potential OrbMol-v2, 3 runs (4 to 8 atoms): 11 to 45 s each on 4 vCPUs (AMD EPYC).", "PBE0-D3(BJ) relaxations and vibrations, in the DFT code, 3 runs (4 to 8 atoms): 7 to 329 s each on 4 vCPUs (AMD EPYC).", "single points in four functionals, with PBE0's charges and bond orders, in the DFT code, 3 runs (4 to 8 atoms): 15 to 104 s each on 4 vCPUs (AMD EPYC).", "CCSD(T) in a triple-zeta basis, and MP2 in a quadruple-zeta one, in the DFT code (8 atoms): 41 s on 16 vCPUs (AMD EPYC).", "CCSD(T) in a triple-zeta basis, and MP2 in a quadruple-zeta one, in the DFT code (4 atoms): 23 s on 8 vCPUs (AMD EPYC).", "CCSD(T) in a triple-zeta basis, and MP2 in a quadruple-zeta one, in the DFT code (4 atoms): 3 s on 4 vCPUs (AMD EPYC).", "PBE0-D3(BJ) single points of the two unrelaxed fragments, in the DFT code (4 atoms): 11 s on 4 vCPUs (AMD EPYC)."]}